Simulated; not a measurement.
{"fragment": "HI", "formula": "HI", "covered_by": "I*, 6 in the cell, or 5.9 a nm²", "face": "Ru(0001)", "about": "Part of a network of reactions for the thermal atomic layer deposition of Ru on itself. The slab was cut from the crystal at rev-vdW-DF2's lattice (a = 2.711, c = 4.276 Å), and is 6.4 Å thick, with its lowest 50% of atoms held. In rev-vdW-DF2's tests of this slab with Cl, CO and an adatom, a finer k-mesh than the energies' moved an energy of adsorption by up to 0.01 eV (0.5%), a wider cell (where the site was the same) by 0.01 eV (0.6%), and more held layers by 0.07 eV (3.3%), where the percentages are of those energies' mean size.", "method": "Plane-wave PAW DFT in our DFT code. rev-vdW-DF2 made the structures and vibrations, from starts that learned potentials proposed, and r²SCAN+rVV10, optB88-vdW and RPBE are single points on those structures. optB88-vdW is close kin to rev-vdW-DF2, so their agreement shows little. RPBE has no dispersion, so it binds large fragments too weakly, to the slab and to each other. A star marks what is adsorbed. Energies are electronic, with no zero-point energy unless they say so. PET-MAD ran with D3 dispersion. The slab is Ru64, with its lowest 32 atoms held, in a cell of 1.02 nm² by 25 Å, with a dipole correction. Its k-mesh is 2×2 shifted for structures and 3×3 shifted for energies, which are extrapolated from a Gaussian smearing of 0.2 eV. Each energy had a search for lower electronic states. rev-vdW-DF2's also tested for a magnet, and the other methods have spin only where it found one. In a bond or a structure the slab's atoms are marked (s) and the layer's (l), and z is from the slab's highest atom under the layer alone. Atoms count as bonded within 1.22 times the sum of their covalent radii plus 0.1 Å, and hollows of different stacking aren't told apart. Wavenumbers are with the slab held still, so by the reduced mass the stretch of a bond to one of its atoms is too low, by up to about half where that atom is much the lighter. The layer is held still too, so the stretch of a heavy atom's bond to one of its light atoms can be several times too low. The layer's copies are spectators, and whatever the equation names is added to them. Every structure has that same count, which stay whole on the slab but are arranged anew, and its energy is taken against the layer alone, as its own search arranged it, which needn't be the lowest way. What is added can squeeze the spectators into the rest of a small cell, which can cost more than on a wide face at this coverage. Only a metal atom that is added, bare or in a complex, may bond to spectators, and not if one of its ligands is their like. Any other bond to one counts as another species, and so as another step. Whether such a layer would form, or last at a process's temperature, isn't tested here.", "the_layer_alone_in_rev-vdW-DF2": {"copies_by_their_bonds": {"I to 3 Ru": 6}}, "known_errors": ["Against 9 binding energies of H, O and small molecules on Ru, Rh and Ir, derived from measurements, the mean absolute error was 0.33 eV (29% of the mean size) in rev-vdW-DF2, 0.49 (43%) in r²SCAN+rVV10, 0.33 (29%) in optB88-vdW and 0.29 (25%) in RPBE. In rev-vdW-DF2, all of them were too strong. RPBE's error is mostly that of NH₃ and two alkanes, which it binds too weakly or not at all. In rev-vdW-DF2, 7 differences between them of over 0.2 eV (0.61 on average) were 25% off, and 100% had the right sign. So rev-vdW-DF2 missed our pass mark (0.2 eV and 25%, with differences under 50% off and 85% right in sign). Trends between faces are barely tested. No measured case had a halogen, a precursor or a large ligand, or was on Mo or a compound.", "That check is of clean faces. Among spectators only two values were checked, water's binding among O on Ru and CO's barrier to burning among O on Rh (with 0.44 of a layer, against the measured 0.5), and the mean absolute error was 0.18 eV (20% of the mean size) in rev-vdW-DF2, 0.33 (37%) in r²SCAN+rVV10, 0.18 (21%) in optB88-vdW and 0.27 (30%) in RPBE. These are too few for a pass.", "A lower arrangement may exist. A fragment that is no step's reactant has seldom had such a start.", "Of 161 random states and tops on covered faces, a search twice as long from another seed found one lower by over 0.1 eV for 29 (18%), by 1.12 eV at most, and only a higher one for 25. It found one for 1 of the 2 that had none.", "In 14 random cases with no spin in the narrower cells, VASP's r²SCAN+rVV10 gave the saddles' heights over their two ends within 0.008 eV of this program's on average (1.0% of their mean size), and 0.04 eV at worst."], "search": "The learned potential PET-MAD relaxed 56 starts, and then 32 changes to the lowest. Some were set aside, as it broke up (19 starts); it bonded to a spectator (10 starts). Another learned potential relaxed the lowest again. DFT relaxed 4 of the proposed structures.", "reaction": "HI(g) → HI*", "its_energy_eV": {"covered": {"rev-vdW-DF2": -0.74, "r²SCAN+rVV10": -0.9, "optB88-vdW": -0.74, "RPBE": 0.16, "range": "1.06 eV, 167% of their mean size (0.16 eV without RPBE)", "signs": "differ, but only by RPBE's"}, "clean": {"rev-vdW-DF2": -0.78, "r²SCAN+rVV10": -0.9, "optB88-vdW": -0.77, "RPBE": -0.17}}, "rise_from_the_clean_face_eV": {"rev-vdW-DF2": 0.04, "r²SCAN+rVV10": -0.01, "optB88-vdW": 0.02, "RPBE": 0.34, "range": "0.35 eV, 341% of their mean size (0.05 eV without RPBE)", "signs": "too near zero to tell"}, "in_rev-vdW-DF2": {"bonded": "I to 1 Ru", "bonded_on_the_clean_face": "I to 1 Ru", "bonds_to_the_slab_Å": {"I1–Ru(s)": [2.75]}, "own_bonds_Å": {"I1–H2": 1.7}, "bader_charge_e": 0.06, "bader_charges_e": {"I1": 0.08, "H2": -0.02}, "work_function_eV": {"the_layer_alone": 4.43, "with_it": 4.3}, "wavenumbers_cm-1": "61 67 90 356 480 1615", "to_the_nearest_spectators_Å": ["H2–I(l) 2.41", "I1–I(l) 3.95", "I1–I(l) 3.96"], "structure_Å": "I1 0.00 0.00 2.75; H2 -0.25 -1.66 3.02; Ru(s) -0.06 -0.11 0.01; I(l) -0.89 -3.88 2.37; I(l) 1.03 3.78 2.24; I(l) -2.89 2.66 2.28"}, "doubts": ["Some of these results are doubtful; see the notes after them."], "notes_on_the_results": {"doubts": ["In rev-vdW-DF2 2 of 3 starts of HI* on the clean face didn't stay as they were. The lowest of those became H* + I*, 2.30 eV below the given state, which may be short-lived."]}, "run_times": ["a search for a fragment's layers with the learned potential PET-MAD (74 atoms): 681 s on 16 vCPUs (AMD EPYC).", "anneals by molecular dynamics, and relaxations with a learned potential, and not DFT (70 atoms): 118 s on one shared H100.", "relaxations with a learned potential, and not DFT, 2 runs (70 to 72 atoms): 1 to 2 s each on one shared H100.", "rev-vdW-DF2 relaxation of a slab in our DFT code, 8 runs (70 to 72 atoms): 32 to 367 s each on 16 vCPUs (AMD EPYC, Intel Xeon).", "rev-vdW-DF2 single point on a slab in our DFT code, with a search for lower electronic states, 4 runs (70 to 72 atoms): 33 to 562 s each on 16 vCPUs (AMD EPYC, Intel Xeon).", "a search for a fragment's poses with the learned potential PET-MAD (66 atoms): 152 s on 16 vCPUs (AMD EPYC).", "a search for a fragment's poses among spectators with the learned potential PET-MAD (72 atoms): 294 s on 16 vCPUs (Intel Xeon).", "r²SCAN+rVV10 single point on a slab in our DFT code, with a search for lower electronic states, 2 runs (70 to 72 atoms): 121 to 129 s each on 16 vCPUs (AMD EPYC).", "optB88-vdW single point on a slab in our DFT code, with a search for lower electronic states, 2 runs (70 to 72 atoms): 39 to 40 s each on 16 vCPUs (AMD EPYC).", "RPBE single point on a slab in our DFT code, with a search for lower electronic states, 2 runs (70 to 72 atoms): 46 to 61 s each on 16 vCPUs (AMD EPYC, Intel Xeon).", "rev-vdW-DF2 force constants of an adsorbate by finite differences in our DFT code (72 atoms): 221 s on 16 vCPUs (AMD EPYC)."]}